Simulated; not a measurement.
{"series": "Ions by the loss of X from B(NMe2)X, in the gas", "what_changes": "the ligand X", "about": "These values are gathered from the members' own records, and the series may have further members that aren't given here. A pair of members is compared in the methods that have both. The methods disagree on it if two put it in opposite orders, each by more than any stated margin, and it's otherwise too close to tell if one is within that margin. Signs are counted likewise. A percentage is null where the mean size is within the margin. Agreement between methods doesn't show that they're right.", "quantities": [{"quantity": "the threshold at 0 K of dissociative attachment, with the electron on what is lost, in eV", "methods_and_checks": ["A threshold is the least energy that an electron has to bring for the parts at rest, with no barrier or resonance calculated, and a negative one means that the step gives out energy. Single points in PySCF, in a triple-zeta basis with diffuse functions (quadruple zeta for CCSD(T)), on ωB97X-D3(BJ) structures, with a shared spin–orbit shift and, unless the value is vertical, zero-point energy. A member may never have been made. Each ion has the lowest form that any start reached. Other isomers weren't searched for, and may lie lower. Thresholds of attachment aren't checked against measurements."], "members": [{"member": "e⁻ + BH(NMe2) → B(NMe2) + H⁻ (X = H)", "ωB97M-V": 2.1, "PBE0-D3(BJ)": 2.55, "r²SCAN-D4": 2.59, "B2GP-PLYP-D3(BJ)": 2.51, "CCSD(T)": 2.19}, {"member": "e⁻ + BMe(NMe2) → B(NMe2) + CH3⁻ (X = Me)", "ωB97M-V": 2.76, "PBE0-D3(BJ)": 3.22, "r²SCAN-D4": 3.22, "B2GP-PLYP-D3(BJ)": 2.96, "CCSD(T)": 2.75}, {"member": "e⁻ + BCl(NMe2) → B(NMe2) + Cl⁻ (X = Cl)", "ωB97M-V": 0.06, "PBE0-D3(BJ)": 0.51, "r²SCAN-D4": 0.57, "B2GP-PLYP-D3(BJ)": 0.28, "CCSD(T)": 0.12}, {"member": "e⁻ + B(NMe2)2 → B(NMe2) + NMe2⁻ (X = NMe2, dimethylamido)", "ωB97M-V": 2.69, "PBE0-D3(BJ)": 3.06, "r²SCAN-D4": 3.02, "B2GP-PLYP-D3(BJ)": 2.87, "CCSD(T)": 2.71}], "agreement": {"margin": 0.05, "all methods": {"on_each_member's_sign": {"agree": 4, "disagree": 0}, "on_each_pair's_order": {"agree": 5, "disagree": 0, "too_close_to_tell": 1}}, "PBE0-D3(BJ) against ωB97M-V": {"on_each_member's_sign": {"agree": 4, "disagree": 0}, "on_each_pair's_order": {"agree": 6, "disagree": 0}, "mean_difference": 0.433, "mean_absolute_difference_as_percent_of_the_mean_size": 22.7, "mean_absolute_difference_in_changes_between_members_as_percent_of_their_mean_size": 3.1}, "r²SCAN-D4 against ωB97M-V": {"on_each_member's_sign": {"agree": 4, "disagree": 0}, "on_each_pair's_order": {"agree": 6, "disagree": 0}, "mean_difference": 0.448, "mean_absolute_difference_as_percent_of_the_mean_size": 23.5, "mean_absolute_difference_in_changes_between_members_as_percent_of_their_mean_size": 6.6}, "B2GP-PLYP-D3(BJ) against ωB97M-V": {"on_each_member's_sign": {"agree": 4, "disagree": 0}, "on_each_pair's_order": {"agree": 6, "disagree": 0}, "mean_difference": 0.253, "mean_absolute_difference_as_percent_of_the_mean_size": 13.3, "mean_absolute_difference_in_changes_between_members_as_percent_of_their_mean_size": 8.2}, "CCSD(T) against ωB97M-V": {"on_each_member's_sign": {"agree": 4, "disagree": 0}, "on_each_pair's_order": {"agree": 5, "disagree": 0, "too_close_to_tell": 1}, "mean_difference": 0.04, "mean_absolute_difference_as_percent_of_the_mean_size": 2.4, "mean_absolute_difference_in_changes_between_members_as_percent_of_their_mean_size": 3.9}}}, {"quantity": "the threshold at 0 K of dissociative ionisation, in eV", "methods_and_checks": ["A threshold is the least energy that an electron has to bring for the parts at rest, with no barrier or resonance calculated, and a negative one means that the step gives out energy. Single points in PySCF, in a triple-zeta basis with diffuse functions (quadruple zeta for CCSD(T)), on ωB97X-D3(BJ) structures, with a shared spin–orbit shift and, unless the value is vertical, zero-point energy. A member may never have been made. Each ion has the lowest form that any start reached. Other isomers weren't searched for, and may lie lower. The check that follows covers only the members that are marked as within it. On 16 measured thresholds of dissociative ionisation (of halomethanes, three hydrides and three carbonyls), ωB97M-V is off by a mean of 0.25 eV (2.1%), which passes the limit of 3% that was set beforehand, as do its trends."], "members": [{"member": "e⁻ + BH(NMe2) → B(NMe2)⁺ + H + 2 e⁻ (X = H)", "ωB97M-V": 11.29, "PBE0-D3(BJ)": 11.3, "r²SCAN-D4": 11.29, "B2GP-PLYP-D3(BJ)": 11.22, "CCSD(T)": 11.33}, {"member": "e⁻ + BMe(NMe2) → B(NMe2)⁺ + CH3 + 2 e⁻ (X = Me)", "ωB97M-V": 11.24, "PBE0-D3(BJ)": 11.31, "r²SCAN-D4": 11.11, "B2GP-PLYP-D3(BJ)": 11.12, "CCSD(T)": 11.23}, {"member": "e⁻ + BCl(NMe2) → B(NMe2)⁺ + Cl + 2 e⁻ (X = Cl)", "ωB97M-V": 12.07, "PBE0-D3(BJ)": 12.19, "r²SCAN-D4": 12.16, "B2GP-PLYP-D3(BJ)": 11.99, "CCSD(T)": 12.06}, {"member": "e⁻ + B(NMe2)2 → B(NMe2)⁺ + NMe2 + 2 e⁻ (X = NMe2, dimethylamido)", "ωB97M-V": 11.58, "PBE0-D3(BJ)": 11.62, "r²SCAN-D4": 11.44, "B2GP-PLYP-D3(BJ)": 11.54, "CCSD(T)": 11.64}], "agreement": {"margin": 0.05, "all methods": {"on_each_member's_sign": {"agree": 4, "disagree": 0}, "on_each_pair's_order": {"agree": 5, "disagree": 0, "too_close_to_tell": 1}}, "PBE0-D3(BJ) against ωB97M-V": {"on_each_member's_sign": {"agree": 4, "disagree": 0}, "on_each_pair's_order": {"agree": 5, "disagree": 0, "too_close_to_tell": 1}, "mean_difference": 0.06, "mean_absolute_difference_as_percent_of_the_mean_size": 0.5, "mean_absolute_difference_in_changes_between_members_as_percent_of_their_mean_size": 12.9}, "r²SCAN-D4 against ωB97M-V": {"on_each_member's_sign": {"agree": 4, "disagree": 0}, "on_each_pair's_order": {"agree": 5, "disagree": 0, "too_close_to_tell": 1}, "mean_difference": -0.045, "mean_absolute_difference_as_percent_of_the_mean_size": 0.8, "mean_absolute_difference_in_changes_between_members_as_percent_of_their_mean_size": 29.5}, "B2GP-PLYP-D3(BJ) against ωB97M-V": {"on_each_member's_sign": {"agree": 4, "disagree": 0}, "on_each_pair's_order": {"agree": 5, "disagree": 0, "too_close_to_tell": 1}, "mean_difference": -0.0775, "mean_absolute_difference_as_percent_of_the_mean_size": 0.7, "mean_absolute_difference_in_changes_between_members_as_percent_of_their_mean_size": 9.0}, "CCSD(T) against ωB97M-V": {"on_each_member's_sign": {"agree": 4, "disagree": 0}, "on_each_pair's_order": {"agree": 5, "disagree": 0, "too_close_to_tell": 1}, "mean_difference": 0.02, "mean_absolute_difference_as_percent_of_the_mean_size": 0.3, "mean_absolute_difference_in_changes_between_members_as_percent_of_their_mean_size": 9.4}}}]}